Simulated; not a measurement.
{"formula": "MoSeS", "space_group": "P-3m1", "property": "point defect", "of": {"defect": "N on Se's site"}, "method": {"name": "r²SCAN+rVV10 supercell at one k-point, searched from several starting structures in PBEsol, corrected for its size, and set against HSE06's band edges", "program": "VASP 6.6.1, with our DFT code for the band edges and the permittivity, and pydefect 0.10.1 for the correction", "known_error": "Twenty-four acceptors' levels were 0.26 eV from measured ones on average, and mostly too deep; formation energies were 0.5 eV off for Schottky and Frenkel pairs, nearly all in halides, and a like calculation of neutral oxygen vacancies was 0.8 eV off."}, "notes": ["Charges from +1 to −1 were calculated, in a supercell of 54 atoms whose images lie 9.7 Å apart. There, at one mean-value k-point, away from Γ, VASP relaxed eight defect structures with PBEsol, and then, with r²SCAN+rVV10, the best at each charge that the defect held. A relaxation stops, often at its first step in the second functional, once it is predicted to gain under 4 meV more in the first or 8 meV in the second, and that gain is counted. One that runs out of steps may have up to 50 meV left. The size correction (after Kumagai and Oba) uses a static permittivity of 6.3 to 15.8 by axis.", "N₂ is taken as no richer than at 1000 K and 1 bar, and all else is at 0 K."], "caution": "Some of these results are doubtful; see the notes after them.", "structure": {"cell": {"a": 3.238, "c": 12.775}, "sites": [["Mo", "2d", "1/3", "2/3", 0.2401], ["Se", "2d", "1/3", "2/3", 0.6276], ["S", "2d", "1/3", "2/3", 0.8791]], "relaxed_in": "r²SCAN+rVV10", "starting_structure": "a calculated one from the Open Quantum Materials Database"}, "values": {"host_band_gap_eV": 1.26, "stable_charges": [0, -1], "transition_levels": [{"charges": "0/-1", "above_valence_band_eV": 0.18, "below_conduction_band_eV": 1.08, "kind": "probably a shallow acceptor"}], "formation_energy_with_fermi_level_at_valence_band_top_eV": {"0": 1.44, "-1": 1.62}, "formation_energy_with_fermi_level_in_mid_gap_eV": 0.99, "growth_for_these_energies": {"favours_the_defect": "most", "chemical_potentials_from_elements_at_0_K_eV": {"N": -1.03, "Se": -1.02}, "in_equilibrium_with": ["the phases into which the crystal would decompose, in its place", "N₂ gas at 1000 K and 1 bar", "solid MoS₂ from the Materials Project", "solid Mo₃Se₄S₂ from our own calculations", "solid Mo₅N₆ (structure by analogy)"]}, "unpaired_electrons": {"0": 1, "-1": 0}}, "ground_state": {"method": "r²SCAN+rVV10", "program": "our DFT code", "energy_above_hull_meV_per_atom": 10, "magnetic_order": "none"}, "notes_on_the_results": {"notes": ["Aligned by the mean electrostatic potential, HSE06's valence-band top lies 0.25 eV below r²SCAN+rVV10's, and its conduction-band bottom 0.18 eV above r²SCAN+rVV10's, whose gap is 0.83 eV with the supercell's settings. Unless it is said below, a deep level stays put while those edges move, so its depth changes by that edge's shift.", "At a charge of 0 the hole has a wide orbital made of the band's own states, so that hole's energy is counted from the valence-band top, and moves with it from r²SCAN to HSE06.", "At a charge of −1, it has 3 Mo at 2.02 Å, where Se had 3 Mo at 2.52 Å, and lies 0.7 Å off the site. At a charge of 0, with one unpaired electron and 56% of the atoms' spin on three Mo and one N, it has 3 Mo at 1.99 to 2.02 Å, where Se had 3 Mo at 2.52 Å, and lies 0.7 Å off the site.", "These energies put the crystal 10 meV per atom above its competing phases of other formulas, which is within the functional's error, so it is taken as level with them, which narrows the chemical potentials' range or fixes them.", "The following capture's numbers are only for information, and aren't settled, since a carrier has a wide orbital, which so small a cell confines. At a charge of 0 the defect can capture an electron from the conduction-band bottom, which frees 1.08 eV. The atoms then move, by 1.3 amu^½ Å in mass-weighted distance, and give 0.04 eV to phonons, so the emission peaks at 1.04 eV. They relax too little within the cell for the phonons' energy to be told from noise, but by a classical estimate the band is 0.11 eV wide at half its height at 300 K. As it came, that energy is 47 meV, for a Huang–Rhys factor of 0.9, which is only for information. The two states' parabolas cross 6.7 eV up, which is the classical barrier to capture without light. Any error in HSE06's gap passes into these energies.", "These further numbers aren't settled. At a charge of 0 the search for a trapped hole found one that is bound by 0.35 eV, but only 14% of it lies on its leading atom. The distortion that traps the hole costs 0.08 eV, so that its light would peak at 0.84 eV.", "The level (0/−1) is probably shallow, since nearly all of its depth is the correction for the cell's size. Only the nearest neighbours are listed, so longer bonds may be left out.", "The remaining notes are on the crystal's structure and ground state.", "At its size, the gap in r²SCAN+rVV10 is typically 20 to 40% too narrow, by our tests, and can be under half the real one."]}, "run_times": {"this_property": ["Our DFT code, r²SCAN single point, 2 runs (6 atoms): 5 s (98 k-points) and 9 s (432 k-points) on 4 vCPUs.", "Our DFT code, r²SCAN single point with band energies, 3 runs (6 atoms, 225 k-points): from 5 s (bands at 21 k-points) to 13 s (bands at 179 k-points) on 4 vCPUs (AMD EPYC), summing to 26 s.", "Our DFT code, HSE06 single point with band energies (6 atoms, 225 k-points, bands at 1 k-point): 59 s on 16 vCPUs (AMD EPYC).", "Our DFT code, HSE06 single point (6 atoms, 225 k-points): 38 s on 16 vCPUs (AMD EPYC).", "Our DFT code, r²SCAN single point with band energies (6 atoms, 225 k-points, bands at 4 k-points): 6 s on 4 vCPUs (AMD EPYC).", "Our DFT code, r²SCAN DFPT Γ-point phonons, permittivity and Born charges with their ground state (6 atoms, 225 k-points, further k-points of its own for the field's response): 25 s on 16 vCPUs (AMD EPYC).", "pydefect, finite-size charge corrections, 13 runs: 2 to 3 s each on 4 vCPUs, summing to 29 s.", "Its runs, timed or not, include those on the perfect crystal, and any on an element, but not those behind its hull of competing phases."]}}